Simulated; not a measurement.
{"formula": "Zn2PtO4", "space_group": "P4_322", "property": "orbital make-up of the electronic states", "method": {"name": "r²SCAN, with Löwdin's projections of the states", "program": "our DFT code", "known_error": "In our tests on 61 crystals, our DFT code and VASP agreed within 0.05 eV on a centre and 1 point on a share nine times in ten, but another choice of orbitals often changes a share by 10 to 60% of itself, and typically moves a centre by 0.1 eV, or by 0.3 for an early metal's d and 0.7 for a metal's p."}, "notes": ["Our DFT code projects the states on free atoms' orbitals, made orthogonal by Löwdin's method, and our own script averages over energy, so counts and shares are approximate.", "A shell's centre is the mean energy of the middle 80% of its filled states, over all its element's atoms, and its marks are the means around their 10% and 90% points. Its count includes its share of the bonds, so a formally empty shell has one too.", "What a shell has below the lowest energy that is counted, as in the 2s bands of N, O and F, is left out, so its count can be short.", "In our tests against measurement (in arXiv:1505.05245 and arXiv:2007.11150), r²SCAN put the d states of Zn and Cd 1.6 to 3.2 eV too high.", "Energies are from the valence-band top, and states are counted down to −12 eV, or −17 for Zn 3d. A shell may have gaps between its marks, so its centre is a mean and needn't be a level. Weight in a distant band can pull a mark far out, and the centre too.", "The shares of the highest filled and the lowest empty state are means over any states that are degenerate with them. Those within 0.3 eV can differ, since a flatter band nearby can outweigh that state.", "The rest of the states lies in shells that aren't named, such as most elements' outer s, or in no orbital, as between the atoms. Most metals' empty p shells aren't projected on, so their neighbours' counts and shares take in part of that weight.", "These states are calculated without spin–orbit coupling, which would split Pt 5d.", "The remaining notes are on the crystal's structure and ground state.", "The gap of an oxide of Zn, Cd, In or tetravalent Sn in r²SCAN is often half the real one."], "structure": {"cell": {"a": 6.051, "c": 8.512}, "sites": [["Zn", "4a", 0, 0.2298, 0], ["Zn", "4c", 0.2529, 0.2529, 0.625], ["Pt", "4b", 0.5, 0.2449, 0], ["O", "8d", 0.0148, 0.2609, 0.2442], ["O", "8d", 0.2554, 0.4775, 0.013]], "relaxed_in": "r²SCAN", "starting_structure": "a guess, made by putting other elements into another crystal's structure, and relaxing or resizing it with learned potentials"}, "values": {"filled_shells": {"Zn 3d": {"electrons_per_atom": 9.9, "centre_eV": -4.72, "lower_mark_eV": -6.1, "upper_mark_eV": -2.7}, "Pt 5d": {"electrons_per_atom": 7.6, "centre_eV": -3.55, "lower_mark_eV": -6.9, "upper_mark_eV": -0.5}, "O 2p": {"electrons_per_atom": 5.1, "centre_eV": -3.69, "lower_mark_eV": -6.7, "upper_mark_eV": -0.6}}, "shares_within_0.3_eV_of_the_valence_band_top_percent": {"O 2p": 58, "Pt 5d": 31, "Zn 3d": 8, "the rest": 3}, "shares_within_0.3_eV_of_the_conduction_band_bottom_percent": {"Pt 5d": 46, "O 2p": 32, "Zn 3d": 1, "the rest": 21}, "shares_of_the_highest_filled_state_percent": {"O 2p": 55, "Pt 5d": 42, "Zn 3d": 2, "the rest": 2}, "shares_of_the_lowest_empty_state_percent": {"Pt 5d": 45, "O 2p": 30, "Zn 3d": 1, "the rest": 24}}, "ground_state": {"method": "r²SCAN", "program": "our DFT code", "energy_above_hull_meV_per_atom": 0, "magnetic_order": "none"}, "run_times": {"this_property": ["Our DFT code, r²SCAN single point with density of states (28 atoms, 48 k-points, 567-point k-mesh for the density of states): 34 s on 16 vCPUs (AMD EPYC)."]}}